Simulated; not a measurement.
{"formula": "CaPd3P2", "space_group": "C2/m", "property": "orbital make-up of the electronic states", "method": {"name": "r²SCAN, with Löwdin's projections of the states", "program": "our DFT code", "known_error": "In our tests on 61 crystals, our DFT code and VASP agreed within 0.05 eV on a centre and 1 point on a share nine times in ten, but another choice of orbitals often changes a share by 10 to 60% of itself, and typically moves a centre by 0.1 eV, or by 0.3 for an early metal's d and 0.7 for a metal's p."}, "notes": ["Our DFT code projects the states on free atoms' orbitals, made orthogonal by Löwdin's method, and our own script averages over energy, so counts and shares are approximate.", "A shell's centre is the mean energy of the middle 80% of its filled states, over all its element's atoms, and its marks are the means around their 10% and 90% points. Its count includes its share of the bonds, so a formally empty shell has one too.", "Energies are from the Fermi level, and states are counted down to −12 eV, or −17 for P 3p. A shell may have gaps between its marks, so its centre is a mean and needn't be a level. Weight in a distant band can pull a mark far out, and the centre too.", "Densities of states are of both spins, and are converged to about 5%, except beside narrow peaks and in dips. Those at the Fermi level are averaged over about 0.1 eV, so beside a steep edge they take in its tail.", "The rest of the states lies in shells that aren't named, such as most elements' outer s, or in no orbital, as between the atoms. Most metals' empty p shells aren't projected on, so their neighbours' counts and shares take in part of that weight.", "The empty d shell of Ca is projected on for the shares, and not for the counts.", "The d shell of Ca is wide enough to take in part of the neighbours' states, so its weight at the Fermi level can be too high."], "structure": {"cell": {"a": 16.418, "b": 3.9, "c": 9.841, "beta": 108.85}, "sites": [["Ca", "2a", 0, 0, 0], ["Ca", "4i", 0.1489, 0, 0.6926], ["Pd", "2d", 0, 0.5, 0.5], ["Pd", "4i", 0.048, 0, 0.3223], ["Pd", "4i", 0.2297, 0, 0.3912], ["Pd", "4i", 0.3198, 0, 0.0414], ["Pd", "4i", 0.3669, 0, 0.7972], ["P", "4i", 0.2036, 0, 0.1354], ["P", "4i", 0.3671, 0, 0.552], ["P", "4i", 0.4601, 0, 0.2239]], "relaxed_in": "r²SCAN", "starting_structure": "a calculated one from the Alexandria database"}, "values": {"filled_shells": {"Pd 4d": {"electrons_per_atom": 9.2, "centre_eV": -3.63, "lower_mark_eV": -5.8, "upper_mark_eV": -1.7}, "P 3p": {"electrons_per_atom": 3.9, "centre_eV": -4.18, "lower_mark_eV": -6.6, "upper_mark_eV": -0.8}}, "states_at_the_fermi_level_per_eV_per_atom": 0.38, "mean_states_per_eV_per_atom_in_ranges_from_the_fermi_level": {"−1.5 to 0 eV": 0.47, "−0.3 to 0 eV": 0.43, "0 to 0.3 eV": 0.3, "0 to 1.5 eV": 0.31}, "shares_at_the_fermi_level_percent": {"Pd 4d": 42, "P 3p": 39, "Ca 3d": 8, "the rest": 11}, "states_at_the_fermi_level_per_eV_per_atom_of_its_element": {"Ca 3d": 0.18, "Pd 4d": 0.32, "P 3p": 0.45}}, "ground_state": {"method": "r²SCAN", "program": "our DFT code", "energy_above_hull_meV_per_atom": 12, "magnetic_order": "none"}, "notes_on_the_results": {"notes": ["Within 1.5 eV of the Fermi level the density of states, per eV and atom and averaged over about 0.1 eV, is highest (0.60) at −1.40 eV. Within 1.5 eV of the Fermi level it is lowest (0.24) at +1.15 eV."]}, "run_times": {"this_property": ["Our DFT code, r²SCAN single point with density of states, 2 runs (18 atoms, 324 k-points, 2,023-point k-mesh for the density of states): 1.9 to 2.0 min each on 16 vCPUs (AMD EPYC).", "Of these, the runs added for the analysis of the shells (methods run: r²SCAN) used 31 vCPU-minutes.", "Of these, the runs added for the analysis of the Fermi level (methods run: r²SCAN) used 33 vCPU-minutes.", "A calculation may also rest on runs that weren't added for it."]}}